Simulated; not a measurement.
{"formula": "MnTiNbSe4", "space_group": "P1", "property": "magnetic moments under pressure", "method": {"name": "r²SCAN, from cells of slightly less and more volume with the shape and atoms relaxed, at 0 K", "program": "dft", "known_error": "In our tests of r²SCAN on three strongly magnetic metals, the net moment's fall with pressure was within 12% of the measured one in two of them, but three times too small in YFe₂, and in 29 crystals whose d ln m/d ln V was 1 or more, another meta-GGA found no magnetic order in half, and typically differed by a factor of two in the rest."}, "notes": ["The remaining notes are on the crystal's structure and ground state.", "r²SCAN can give a metal moments that are too large, or that the real one lacks, and can choose the wrong order."], "caution": "Some of these results are doubtful; see the notes after them.", "structure": {"cell": {"a": 6.391, "b": 7.193, "c": 7.2, "alpha": 75.49, "beta": 89.97, "gamma": 65.06}, "sites": [["Mn", "1a", 0, 0, 0], ["Mn", "1a", 0.0229, 0.9942, 0.507], ["Ti", "1a", 0.7031, 0.504, 0.3731], ["Ti", "1a", 0.716, 0.5073, 0.8805], ["Nb", "1a", 0.3056, 0.4919, 0.6028], ["Nb", "1a", 0.3095, 0.4931, 0.1591], ["Se", "1a", 0.0273, 0.2782, 0.6807], ["Se", "1a", 0.0323, 0.2759, 0.1869], ["Se", "1a", 0.4643, 0.7747, 0.0585], ["Se", "1a", 0.4719, 0.7671, 0.5623], ["Se", "1a", 0.5458, 0.2413, 0.9435], ["Se", "1a", 0.5707, 0.2033, 0.4515], ["Se", "1a", 0.9661, 0.7365, 0.3187], ["Se", "1a", 0.9964, 0.7137, 0.8261]], "relaxed_in": "r²SCAN", "starting_structure": "a calculated one from the Open Quantum Materials Database"}, "values": {"hydrostatic_bulk_modulus_GPa": 64.1}, "ground_state": {"method": "r²SCAN", "program": "dft", "energy_above_hull_meV_per_atom": 53, "magnetic_order": "antiferromagnetic"}, "notes_on_the_results": {"notes": ["With 2% less and more volume (steps of 0.02 in ln V), and the shape and atoms relaxed, in the same magnetic order, the pressure changes by +1.34 and −1.23 GPa, which is a bulk modulus of 64.1 GPa. Each 1% of volume changes a by 0.30%, b by 0.38% and c by 0.30%, and the angles too.", "The integral of the spin density's size, which is 0.90 μB per atom, changes by −1.58% when squeezed and by +1.39% when stretched, so d ln m/d ln V is 0.74.", "Its elastic constants didn't settle whether the structure is mechanically stable, and these results are for it with its symmetry kept.", "The remaining notes are on the crystal's structure and ground state.", "The crystal's relaxation began in space group Cm with 7 atoms in the primitive cell, and didn't keep that symmetry.", "The ground state's bands, in r²SCAN, touch or overlap only slightly, and that functional can close a real gap."]}, "run_times": {"this_property": ["r²SCAN relaxation in a fixed cell, 9 runs (28 atoms, 168 k-points, spin-polarised): from 4.2 min (3 steps) to 8.7 min (7 steps) on 16 vCPUs (AMD EPYC), summing to 61 min."]}}